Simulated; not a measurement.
{"formula": "Ca6Te5Se", "space_group": "C2/m", "property": "band gap under pressure", "method": {"name": "r²SCAN+rVV10, from cells of slightly less and more volume with the shape and atoms relaxed, at 0 K", "program": "dft", "known_error": "In our tests of r²SCAN on nine mostly stiff crystals without moments, the gap's dE/d ln V was on average 1.0 eV from the measured one and its dE/dP 7 meV per GPa, though a soft crystal's error per GPa can be many times that."}, "notes": ["The slopes leave out spin–orbit coupling, which can change them.", "The remaining notes are on the crystal's structure and ground state.", "The gap in r²SCAN+rVV10 is typically 20 to 30% too narrow, by our tests.", "With spin–orbit coupling a gap in r²SCAN+rVV10 is usually too narrow, so it needn't be nearer the real one than the gap without."], "values": {"gap_slope_with_pressure_meV_per_GPa": -64.7, "gap_slope_with_log_volume_eV": 2.8, "least_direct_gap_slope_with_log_volume_eV": 1.38, "hydrostatic_bulk_modulus_GPa": 43.2}, "structure": {"cell": {"a": 7.69, "b": 13.314, "c": 7.684, "beta": 109.51}, "sites": [["Ca", "4i", 0.2599, 0, 0.7449], ["Ca", "8j", 0.2421, 0.3391, 0.7439], ["Te", "2a", 0, 0, 0], ["Te", "4g", 0, 0.3307, 0], ["Te", "4h", 0, 0.1664, 0.5], ["Se", "2d", 0, 0.5, 0.5]], "relaxed_in": "r²SCAN+rVV10", "starting_structure": "a calculated one from the Alexandria database"}, "ground_state": {"method": "r²SCAN+rVV10", "program": "dft", "energy_above_hull_meV_per_atom": 13, "band_gap_eV": 1.91, "band_gap_with_spin_orbit_eV": 1.66, "magnetic_order": "none"}, "notes_on_the_results": {"notes": ["With 2% less and more volume (steps of 0.02 in ln V), and the shape and atoms relaxed, the pressure changes by +0.90 and −0.83 GPa, which is a bulk modulus of 43.2 GPa. Each 1% of volume changes a by 0.33%, b by 0.34% and c by 0.33%, and the angles too.", "The r²SCAN+rVV10 gap changes by −57 meV when squeezed and by +55 meV when stretched, so dE/d ln V is 2.80 eV and dE/dP is −64.7 meV per GPa.", "The least direct gap changes by −28 meV when squeezed and by +27 meV when stretched, so its dE/d ln V is 1.38 eV and its dE/dP is −31.8 meV per GPa."]}, "run_times": {"this_property": ["r²SCAN+rVV10 relaxation in a fixed cell, 7 runs (12 atoms, 5×5×5 k-mesh): from 12 s (1 step) to 20 s (3 steps) on 16 vCPUs (AMD EPYC), summing to 1.9 min.", "r²SCAN+rVV10 single point with band energies, 3 runs (12 atoms, 3×3×3 k-mesh, bands at 44 k-points): 8 to 12 s each on 16 vCPUs (AMD EPYC), summing to 29 s.", "Together these used 37 vCPU-minutes."]}}